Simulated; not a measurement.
{"formula": "Fe4O5", "space_group": "Cmcm", "property": "barrier to an ion's migration", "of": {"ion": "O", "charge": -2, "mechanism": "vacancy", "path": "the easiest that leads in all three directions"}, "method": {"name": "r²SCAN+U (U = 2.5 eV on Fe) in a supercell, on paths from nudged elastic bands in the learned potential PET-OMat", "program": "The DFT code, with UPET 0.3.1 and ASE 3.30 for the paths", "known_error": "For doubly charged ions in magnets we have compared only two barriers with measurements, and r²SCAN+U was within the measured range for Co in CoO, and 0.4 eV above it for Ni in NiO, where half of that came from a saddle that ended in a higher electronic state."}, "notes": ["The barrier is the least energy, above the lowest form of one isolated vacancy, at which the hops that were found join into one network in three directions. The energy to make the vacancy, its binding to other defects, and zero-point motion are left out.", "The supercell has 108 atoms and repeats every 8.8 Å, with the crystal's lattice held. The vacancy is made by removing O²⁻, against a uniform background charge, so no polaron goes with it.", "The potential's own figures come from structures that the learned potential PET-OMat relaxed and DFT didn't. The potential was trained on PBE, and has no notion of charge.", "The limiting hop is that of DFT's path, and needn't be the one that sets the potential's own barrier.", "Within one search, any second potential only recalculates the energies, with no atom moved, and its figures aren't given here.", "An element's sites are numbered in the order in which the structure lists them.", "The search follows a limited number of forms and hops, and can miss a lower path.", "Fixed settings of the search for hops, unless a run says otherwise: BFGS relaxes the defect's forms to 0.015 eV/Å or for 150 steps, whichever comes first. Each hop is first relaxed halfway along, in up to 5 of the roomiest ways past the atoms in between. Only hops that may bear on a barrier, and a few more, get a band, by one of those ways. Another way gets one only if its middle lies below that band's top, so a lower way can be missed. A band starts with 5 to 9 images between its ends, and has springs of 1 eV/Å² and the improved tangent. FIRE moves it to 0.3 eV/Å or for 25 steps, and then, with its top image climbing and looser limits for the others, to 0.04 eV/Å or for 80 steps. A band that passes a resting place is split there. A top image that hasn't settled is then moved on its own, by BFGS. A hop is given up if its ends relax to other places, if over 0.12 eV/Å is left on its top image, or if an atom jumps over 2.2 Å between images. In a larger cell BFGS relaxes each form and saddle to 0.01 eV/Å or for 110 steps, with a saddle kept from moving along its unstable mode, or along its band if none is found. It counts as lost there if its fastest atom's distance to one of its 4 nearest neighbours changes by over 0.3 Å. Any band still running 120 minutes into the search is stopped, and so is any relaxation at 180 minutes.", "Fixed settings of the denser bands in PET-OMat: up to 12 hops that still have no saddle, and may decide the easiest path or the barrier that was asked for, get such bands from two starts, and keep the lower. Those have 7 to 35 images between their ends, whatever number the run has set, and springs of 5 eV/Å². FIRE moves them whole for up to 250 steps, and only then do their top images climb, by BFGS. They are given up 220 minutes into the search, and in this potential the search's other two limits on time are 180 minutes longer than usual.", "Fixed settings of DFT's correction of a hop: it takes up to 10 quasi-Newton steps, which start from the potential's force constants and move no atom over 0.2 Å. They end once the next is predicted to change the energy by under 0.02 eV, or 0.06 after the last that is allowed, and that change is added. A saddle whose first forces reach 0.15 eV/Å (rms) is also tested by a step off it, if any step is left.", "The remaining notes are on the crystal's structure and ground state.", "In our tests on oxides, the gap in r²SCAN with a U missed measured ones by 0.5 eV on average, and was about as often too wide as too narrow.", "r²SCAN+U can choose the wrong magnetic order, or give one to a crystal that really has none."], "caution": "Some of these results are doubtful; see the notes after them.", "values": {"barrier_in_all_three_directions_eV": 1.26, "hops_calculated_in_DFT": [{"between": "O1 and O2", "length_Å": 2.65, "direction": "in the bc plane", "saddle_above_the_lowest_form_eV": 0.45}, {"between": "O1 and O2", "length_Å": 3.28, "saddle_above_the_lowest_form_eV": 1.1}, {"between": "O2 and O3", "length_Å": 2.79, "saddle_above_the_lowest_form_eV": 1.24}, {"between": "O2 and O3", "length_Å": 2.94, "saddle_above_the_lowest_form_eV": 1.26}], "energy_above_the_lowest_form_eV": {"O1": 0.0, "O2": 0.03, "O3": 0.44}, "neighbours_of_the_moving_ion": {"at_the_limiting_saddle": "2 Fe at 1.87 to 1.90 Å, 2 more Fe at 2.39 Å and 4 O at 2.53 to 2.81 Å", "nearest_other_atom_there": "Fe at 2.72 Å", "nearest_Fe_there_had_they_not_moved": "1.71 to 1.77 Å", "nearest_Fe_when_it_is_on_its_lattice_site": "5 at 2.02 to 2.17 Å"}, "by_the_learned_potential_alone": {"barrier_in_all_three_directions_without_size_correction_eV": null, "energies_along_the_limiting_hop_without_size_correction_eV": [0.03, 0.24, 0.68, 1.25, 1.47, 1.07, 0.66], "limiting_hop_bows_by_Å": 0.4}}, "structure": {"cell": {"a": 2.885, "b": 9.946, "c": 12.593}, "sites": [["Fe", "4a", 0, 0, 0], ["Fe", "4c", 0, 0.4944, 0.25], ["Fe", "8f", 0, 0.2625, 0.6156], ["O", "4c", 0, 0.8458, 0.25], ["O", "8f", 0, 0.0793, 0.1484], ["O", "8f", 0, 0.3654, 0.0358]], "relaxed_in": "r²SCAN+U (U = 2.5 eV on Fe)", "starting_structure": "a measured one from the Crystallography Open Database"}, "ground_state": {"method": "r²SCAN+U", "program": "dft", "energy_above_hull_meV_per_atom": 68, "magnetic_order": "antiferromagnetic", "kind_of_order_is_decided_in_this_method": false}, "notes_on_the_results": {"notes": ["Those differ slightly, which adds to the error of any difference between the runs, and can by itself fail a check.", "In PET-OMat the perfect supercell is slightly unstable: relaxed from small random shifts, its atoms end up to 0.17 Å from their sites, and its energy falls by 0.4 meV per atom, or 0.04 eV in all. The hops are those of the distorted supercell, with one of each kind standing for the rest, though sites that should be alike differ by 0.03 eV.", "As the potential relaxes it in this supercell, without DFT, the vacancy is lowest at O2. It is 0.33 eV higher at O1 and 0.66 eV higher at O3.", "The potential's figures are counted from its own lowest form, which it puts 0.33 eV below the one that is lowest in r²SCAN+U.", "The barrier isn't corrected for the strain between the defect and its periodic copies, which is often worth 0.1 eV. The potential's correction, from a cell of 324 atoms (14.2 Å), wasn't applied, since the potential misses r²SCAN+U's energy for a form or saddle here by over 0.2 eV. With the larger cell's energies, the potential's own barrier would go from 1.73 to 1.91 eV. No elastic band was run there, and its forms and saddles were only relaxed again, so one of them may have turned into another. By a sum over point charges, the charge's interaction with its copies makes the barrier too high by about 0.6 eV divided by the static permittivity, which wasn't calculated.", "The supercell's net moment is 2.0 μB with the vacancy at rest, and 2.0 at the saddle. Each was started from one pattern of spins, and other states of the spins or orbitals, which weren't searched, could shift the barrier.", "On the potential's vacancy and saddle, r²SCAN+U found forces of 0.40 eV/Å (rms). Relaxing them in r²SCAN+U moved atoms by up to 0.19 Å. That took 3 steps for the vacancy and 6 steps for the saddle.", "Of 16 candidate hops, the potential has a finished band for 9. With no correction for the cell's size, it has the limiting hop's top at 1.47 eV. The lowest hops that this calculation left to the potential are one from O2 to O2, of 2.56 Å along c, with its top at 0.33 eV; one from O1 to O1, of 2.89 Å along a, at 0.55 eV; one from O2 to O2, of 2.89 Å along a, at 0.80 eV. Those with no finished band include one from O3 to O3, of 2.89 Å along a, whose roughly relaxed middle lies at 2.22 eV.", "The easiest path, which crosses the crystal along a, takes 0.27 eV, by a calculation that rests partly on structures which only the potential relaxed.", "The potential's own barrier has no value, since the vacancy's forms shift against each other by 0.20 eV between supercells of 108 and 324 atoms. Taken as they stand, its energies give 1.73 eV in this supercell. PET-OMat learned the oxides and fluorides of Fe with a Hubbard U. PET-OMat takes no spins as input, and learned mostly from parallel ones.", "The remaining notes are on the crystal's structure and ground state.", "An atom of Fe has a shortest bond of 2.03 Å, against 2.20 in the starting structure.", "The lowest calculated mixture of competing phases rests on the fitted energy of Fe, with which that metal's compounds are usually off by 0.1 eV for each of its atoms, and seldom by over 0.3. Alloys and other metal-rich compounds of Fe are left out in r²SCAN+U, and one of them might lower the mixture.", "The magnetic order is undecided, since the lowest states are too close to rank with confidence.", "In its magnetic order, a distortion shifts atoms by up to 0.03 Å, which is averaged out in the structure that is given."]}, "run_times": {"this_property": ["The learned potential PET-OMat, relaxations and nudged elastic bands for a vacancy's hops, then single points of the smaller cell in MACE-MPA-0 (107 atoms, at least 9 paths, minima and saddles relaxed again with 323 atoms): 14 min on 16 vCPUs (AMD EPYC).", "The learned potential PET-OMat, finite-difference Hessian to precondition DFT's steps, 7 runs (107 atoms): 76 to 90 s each on 4 vCPUs, summing to 9.8 min.", "r²SCAN+U single point, 12 runs (107 atoms, 4 k-points, spin-polarised, charged cell): 1.9 to 5.3 min each on 16 vCPUs, summing to 49 min.", "r²SCAN+U single point, 8 runs (107 atoms, 4 k-points, spin-polarised, charged cell): 8.3 to 23 min each on 16 vCPUs, summing to 1.9 h.", "r²SCAN+U single point, 27 runs (107 atoms, 4 k-points, spin-polarised, charged cell): 12 to 74 min each on 32 vCPUs, summing to 12 h.", "r²SCAN+U single point, with its SCF unconverged, 25 runs (107 atoms, 4 k-points, spin-polarised, charged cell): 8.1 to 18 min each on 16 vCPUs, summing to 5.9 h.", "Together these used 539 vCPU-hours."]}}